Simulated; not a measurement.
{"formula": "W3MoCr4", "space_group": "P4/mmm", "property": "magnetic moments under pressure", "method": {"name": "r²SCAN, from cells of slightly less and more volume with the shape and atoms relaxed, at 0 K", "program": "dft", "known_error": "In our tests of r²SCAN on three strongly magnetic metals, the net moment's fall with pressure was within 12% of the measured one in two of them, but three times too small in YFe₂, and in 29 crystals whose d ln m/d ln V was 1 or more, another meta-GGA found no magnetic order in half, and typically differed by a factor of two in the rest."}, "notes": ["The values leave out spin–orbit coupling.", "The remaining notes are on the crystal's structure and ground state.", "r²SCAN puts the magnetic metals Cr, Fe and Co too low in energy beside many of their compounds, so one that has been made can seem unstable, most of all where that element is among its competing phases."], "caution": "Some of these results are doubtful; see the notes after them.", "values": {"log_moment_slope_with_log_volume": null, "hydrostatic_bulk_modulus_GPa": 278}, "structure": {"cell": {"a": 3.009, "c": 12.046}, "sites": [["W", "1a", 0, 0, 0], ["W", "2g", 0, 0, 0.2501], ["Mo", "1b", 0, 0, 0.5], ["Cr", "2h", 0.5, 0.5, 0.125], ["Cr", "2h", 0.5, 0.5, 0.3754]], "relaxed_in": "r²SCAN", "starting_structure": "a calculated one from the Alexandria database"}, "ground_state": {"method": "r²SCAN", "program": "dft", "energy_above_hull_meV_per_atom": 157, "magnetic_order": "ferrimagnetic", "kind_of_order_is_decided_in_this_method": false}, "notes_on_the_results": {"notes": ["With 2% less and more volume (steps of 0.02 in ln V), and the shape and atoms relaxed, in the same magnetic order, the pressure changes by +5.92 and −5.18 GPa, which is a bulk modulus of 278 GPa. Each 1% of volume changes a by 0.33% and c by 0.34%.", "The integral of the spin density's size, which is 0.22 μB per atom, changes by −38.51% when squeezed and by +66.71% when stretched. Those make no single slope, as where the spin state changes. The squeezed side alone gives a d ln m/d ln V of 19.26 and the stretched side 33.36, and neither counts as a result.", "The remaining notes are on the crystal's structure and ground state.", "The magnetic order is undecided, since the lowest states are too close to rank with confidence. DFT often gives a metal weak moments that the real one lacks, so this one's may not be real."]}, "run_times": {"this_property": ["r²SCAN relaxation in a fixed cell, 6 runs (8 atoms, 768 k-points, spin-polarised): from 10 s (1 step) to 73 s (3 steps) on 16 vCPUs, summing to 2.4 min."]}}